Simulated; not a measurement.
{"property": "capture of carriers at a defect's level", "host": "α-quartz SiO₂", "formula": "SiO2", "space_group": "P3_221", "defect": "Pt on a site of Si", "symbol": "Pt_Si", "level": "(+1/0)", "series": ["Capture at the levels of Pt_Si in α-quartz SiO₂", "Capture at the (+1/0) level of Pt_Si in α-quartz SiO₂, alone and with a neighbouring defect", "Capture at the (+1/0) level of defects on a site of Si in α-quartz SiO₂", "Capture at the (+1/0) level of Pt on a cation's site, in several hosts"], "method": "Every value is calculated by DFT, and not measured, in our plane-wave PAW DFT code. Each is under its method's name: the screened hybrid HSE06; DD-r²SCAN, which is r²SCAN with a share of 1/ε∞ = 0.417 of unscreened exact exchange; the middle-range hybrid HISS; or plain r²SCAN, whose gap is too narrow. The cell has 144 sites, on r²SCAN's lattice, with one mean-value k-point and smooth cutoffs centred on 510 eV (HSE06 and HISS) and 570 eV (DD-r²SCAN and r²SCAN). Each charge's start came from a search of many sites, shapes and spins in r²SCAN and HSE06. HSE06 relaxed those starts. To find two states that a downhill path joins, one charge's structure is then given the other charge and relaxed. Each method relaxed both states at those spins, and followed each along the line through the minima, with closed shells kept unpolarised. Lower electronic states were searched for at both minima's structures, and not at the other points. The points take a looser SCF tolerance than the default, which moved a test's energy by under 0.2 meV. Where the carrier leaves its orbital on the defect, the difference of the two curves is extended as a straight line. Levels have Kumagai and Oba's correction (Phys. Rev. B 89, 195205), and count from that method's own band edges. The ions beyond the cell are added, as a second vibration that a point charge displaces, to the relaxation energies, Huang–Rhys factors, light, barriers and cross-sections. Cross-sections follow Alkauskas, Yan and Van de Walle (Phys. Rev. B 90, 075202), on each method's anharmonic curves. All take HSE06's electron–phonon coupling with the bands within 26 meV of the edge, uncorrected for the cell's charge, and a point charge's Sommerfeld factor at HSE06's harmonic mean mass. That analysis is by our own code. There is no spin–orbit coupling, dispersion term, vibrational entropy or narrowing of the gap by vibrations.", "lab_check": {"result": "This kind missed most of the marks that were set before it was compared with measurements. Only its levels passed. The figures are HSE06's, mostly for Si, Ge and GaN, and no gate oxide or silicon nitride was checked.", "levels": "Passed in HSE06 and DD-r²SCAN, and missed in the other two. 55 of 57 were found, and missed by 0.13 eV on average (10% of the gap), and by up to 0.67. DD-r²SCAN's missed by 0.13, HISS's by 0.18 and r²SCAN's by 0.28. Differences within a host missed by 0.14 eV, which is 90% of their mean size, though those over 0.2 eV had the right sign in 93% of pairs. The only three in oxides (Ga₂O₃ and ZnO) were all about 0.4 eV too shallow (34 to 71% of their depth). HSE06's gaps of GaN and AlN are 8% too narrow, and the other hybrids' 5 to 16% too wide. Oxides' gaps may be further off.", "relaxation_energies": "Missed. 20 were too large by 0.17 eV on average (53% of the measured mean), as an offset and not a factor, and the other hybrids' were larger still. In GaN about 0.07 eV of that comes from how the measured ones are defined. Changes within a host were good to 28%, and those over 0.1 eV had the right sign in 96% of pairs. Ten phonon energies were 37% too low, largely as they leave out the ions beyond the cell.", "light": "Missed. All 16 energies were too low, by 0.45 eV on average (17%; DD-r²SCAN's missed by 12% and HISS's by 11%) and by up to 1.3 in ZnO, though changes over 0.2 eV within a host all had the right sign. Ten widths in GaN were within 11% on average, but their order was unreliable.", "cross_sections": "Missed badly. 30 of 44 got a value. The 16 that release under three times their relaxation energy were off by a median factor of 10, and by up to 10⁵. The other 14 were off by a median factor of about 6,000, and by up to 10¹⁰ or more, nearly all too low, as were all 7 at attractive centres.", "barriers": "Missed. The cross-sections' own had a value for only 11, which missed by 0.02 eV on average, or as much as their size. Of the 16 classical barriers on the curves, 8 were under 0.1 eV, and the rest were 0.12 to 2.3 eV. So a high barrier or a small cross-section here doesn't show that the real capture is slow."}, "known_error": "A random sample, of 69 levels of 25 defects, was repeated in HSE06 in a cell about twice as large, at one k-point. In gaps over 2 eV the levels moved by 0.3% of the gap on average, the relaxation energies by 1.5% of their mean and the barriers by 5% of theirs. In narrower gaps those were 1.3%, 7% and 27%, the last mostly in a few cases. Cross-sections typically moved under twofold, but at worst by over 10⁵ (in Ge). By the later, fuller set of those repeats, about one in nine distances between the minima, and one in seven Huang–Rhys factors, moved by 10% or more. Searching 26 crossings in all coordinates changed their barriers by about 20% of their mean, and lowered 5 by over 0.1 eV. In a small cell, VASP's HSE06 repeated 172 sums of the two relaxation energies to 0.3% of their mean in the wider gaps, and to 0.5% in the narrower. In one more it ended in another electronic state, and was 55% higher. A barrier that rests on an extended curve is rough. Searching 47 defects again, with three times the random moves, found a state that was over 0.1 eV lower at 5 of their 154 stable charges (3%), all in oxides.", "definitions": "Q is the mass-weighted distance along the straight line from the higher charge's minimum (x = 0) to the lower's (x = 1). A charge's relaxation energy is its energy at the other's structure above its own minimum. Its phonon energy is from the cell's curvature along Q about that minimum, and its Huang–Rhys factor counts the phonons in its relaxation. A barrier on the curves is the least classical energy at which the two states meet, with the carrier at its band's edge. Tunnelling or a crossing off the line can make a real activation energy far lower, and a repulsive centre's field adds to it. Marcus's is (released − λ)²/4λ, for the mean relaxation energy λ, where the two are within twofold. A capture is inverted if it releases more than the final charge's relaxation energy. Light's energies are vertical ones, between the level and that band's edge. They're given where they lie in the gap and both charges keep the carrier on the defect, and don't show that it glows. A width is at half height, for a Gaussian. It takes one vibration along the line for all those in the cell, and so is narrower than they would give wherever soft and stiff ones both take part. A cross-section is for direct capture by many phonons alone, into one final structure, and is the coefficient over √(3kT/m), with the density-of-states mass. It leaves out capture through excited or hydrogen-like states, other vibrations, Auger capture and light, so a real one can be far larger. The carrier is taken to be in its band, though many oxides trap holes by themselves. A host's atom between the sites, with an empty site beside it, has sometimes just swung aside by about 1 Å, with its bonds whole. A small v is a vacancy.", "notes_with_values_in_HSE06_unless_they_name_another_method": ["Some of these results are doubtful; see the notes after them."], "band_gap_eV": {"HSE06": 7.82, "DD-r²SCAN": 10.58, "HISS": 8.97, "r²SCAN": 6.61}, "level_above_valence_band_eV": {"HSE06": 1.44, "DD-r²SCAN": 2.61, "HISS": 1.8, "r²SCAN": 0.84}, "distance_between_the_minima_u½Å": {"HSE06": 3.78, "DD-r²SCAN": 3.84, "HISS": 3.92, "r²SCAN": 3.69}, "longest_move_of_an_atom_Å": {"HSE06": 0.32, "DD-r²SCAN": 0.32, "HISS": 0.33, "r²SCAN": 0.33}, "part_of_each_relaxation_energy_from_ions_beyond_the_cell_eV": 0.33, "states": [{"charge": 1, "net_spin_μB": 1, "structure_in_HSE06": "One Pt lies on a 4-fold site of Si, with 4 O at 1.83 to 1.89 Å.", "relaxation_energy_eV": {"HSE06": 1.1, "DD-r²SCAN": 1.15, "HISS": 1.18, "r²SCAN": 0.93}, "phonon_energy_meV": {"HSE06": 21, "DD-r²SCAN": 21, "HISS": 21, "r²SCAN": 19}, "Huang_Rhys_factor": {"HSE06": 39.0, "DD-r²SCAN": 41.0, "HISS": 43.0, "r²SCAN": 33.0}}, {"charge": 0, "net_spin_μB": 2, "structure_in_HSE06": "One Pt lies on a 4-fold site of Si, with 4 O at 1.90 to 1.91 Å.", "relaxation_energy_eV": {"HSE06": 1.36, "DD-r²SCAN": 1.48, "HISS": 1.48, "r²SCAN": 1.22}, "phonon_energy_meV": {"HSE06": 28, "DD-r²SCAN": 28, "HISS": 28, "r²SCAN": 26}, "Huang_Rhys_factor": {"HSE06": 40.0, "DD-r²SCAN": 43.0, "HISS": 44.0, "r²SCAN": 36.0}}], "electron_capture": {"reaction": "Pt_Si(+1) + e⁻ → Pt_Si(0)", "centre": "attractive", "energy_released_eV": {"HSE06": 6.38, "DD-r²SCAN": 7.97, "HISS": 7.18, "r²SCAN": 5.76}, "barrier_rests_on_an_extended_curve_in": "HSE06, DD-r²SCAN, HISS and r²SCAN", "barrier_on_the_curves_eV": {"HSE06": "over 2.5", "DD-r²SCAN": "over 2.5", "HISS": "over 2.5", "r²SCAN": "over 2.5"}, "Marcus's_barrier_eV": {"HSE06": "over 2.5", "DD-r²SCAN": "over 2.5", "HISS": "over 2.5", "r²SCAN": "over 2.5"}, "emitted_light_eV": {"HSE06": 5.02, "DD-r²SCAN": 6.49, "HISS": 5.7, "r²SCAN": 4.54}, "its_width_at_0_K_eV": {"HSE06": 0.59, "DD-r²SCAN": 0.61, "HISS": 0.6, "r²SCAN": 0.57}, "absorbed_light_that_frees_the_carrier_eV": {"HSE06": 7.48, "DD-r²SCAN": 9.12, "HISS": 8.36}, "doubts_on_the_cross_section": "In HSE06 the capture releases over three times its relaxation energy, where one vibration gives far too little, and other routes usually take over. An attractive centre often captures much faster through its hydrogen-like states.", "direct_multiphonon_cross_section_at_300_K_cm²": {"HSE06": "under 1e-24", "DD-r²SCAN": "under 1e-24", "HISS": "under 1e-24", "r²SCAN": "under 1e-24"}, "in_HSE06": {"coupling_eV_per_u½Å": 0.069, "coupling_taken_at": "Pt_Si(0)", "Sommerfeld_factor_at_300_K": 25.0}}, "hole_capture": {"reaction": "Pt_Si(0) + h⁺ → Pt_Si(+1)", "centre": "neutral", "energy_released_eV": {"HSE06": 1.44, "DD-r²SCAN": 2.61, "HISS": 1.8, "r²SCAN": 0.84}, "barrier_rests_on_an_extended_curve_in": "HSE06, DD-r²SCAN and HISS", "barrier_on_the_curves_eV": {"HSE06": 0.04, "r²SCAN": 0.0}, "Marcus's_barrier_eV": {"HSE06": 0.01, "DD-r²SCAN": 0.32, "HISS": 0.04, "r²SCAN": 0.01}, "emitted_light_eV": {"HSE06": 0.35, "DD-r²SCAN": 1.47, "HISS": 0.61}, "its_width_at_0_K_eV": {"DD-r²SCAN": 0.56}, "absorbed_light_that_frees_the_carrier_eV": {"HSE06": 2.8, "DD-r²SCAN": 4.1, "HISS": 3.27, "r²SCAN": 2.06}, "doubts_on_the_cross_section": "With the coupling at Pt_Si(0) instead, HSE06 gives 1e-17 cm².", "direct_multiphonon_cross_section_at_300_K_cm²": {"HSE06": 1.4e-15, "DD-r²SCAN": 1.1e-19, "HISS": 3.6e-16, "r²SCAN": 3.2e-15}, "its_range_among_the_hybrids_in_decades": 4.1, "in_HSE06": {"coupling_eV_per_u½Å": 0.0069, "coupling_taken_at": "Pt_Si(+1)", "Sommerfeld_factor_at_300_K": 1.0, "coefficient_at_300_K_cm³_per_s": 8.1e-09, "cross_section_cm²": {"150 K": 1.8e-15, "450 K": 1.3e-15}, "its_activation_energy_near_300_K_eV": -0.01}}, "agreement_between_methods": {"the_level_lies": {"in the gap's lower half": "HSE06, DD-r²SCAN, HISS and r²SCAN"}, "the_lower_barrier_on_the_curves_is": {"the hole's": "HSE06, DD-r²SCAN, HISS and r²SCAN"}, "the_electron's_capture_is": {"inverted": "HSE06, DD-r²SCAN, HISS and r²SCAN"}, "the_hole's_capture_is": {"inverted": "HSE06, DD-r²SCAN and HISS", "not inverted": "r²SCAN"}, "range_of_λ_among_the_hybrids_as_percent_of_its_mean": 8}, "atoms_in_HSE06": {"orbital_that_takes_the_carrier": "By Löwdin's projections at x = 0.5 and one k-point, which can make like atoms differ, it has 41% on Pt1 (mostly d), 20% on O1 (mostly p), 19% on O2 (mostly p), 7% on O3 (mostly p) and 6% on O4 (mostly p), and 0% on the half of the atoms that is furthest from the defect.", "columns": "atom | place at x = 0, in Å from the defect's middle | move to x = 1, in Å | moments at x = 0 and 1, in μB | Bader charges likewise", "nearest_atoms": ["Pt1 | 0.00 0.00 0.00 | 0.05 0.10 -0.01 | 0.43 1.00 | 1.80 1.58", "O1 | 0.00 -1.01 -1.52 | -0.24 -0.17 0.13 | 0.06 0.23 | -1.11 -1.24", "O2 | -0.86 -0.48 1.54 | -0.01 -0.26 -0.12 | 0.06 0.23 | -1.11 -1.24", "O3 | 1.39 0.82 0.98 | 0.00 0.13 0.08 | 0.19 0.22 | -1.08 -1.22", "O4 | 0.02 1.59 -1.01 | 0.13 0.05 -0.13 | 0.19 0.21 | -1.08 -1.22", "Si1 | 1.13 -2.20 -1.92 | -0.16 0.02 0.07 | 0.00 0.01 | 3.33 3.34", "Si2 | -2.46 -0.11 1.93 | 0.11 -0.13 -0.05 | 0.00 0.01 | 3.33 3.33", "Si3 | -1.28 2.16 -1.91 | 0.09 0.00 -0.01 | 0.01 0.01 | 3.33 3.33", "Si4 | 2.52 -0.01 1.90 | -0.03 0.09 0.00 | 0.01 0.01 | 3.33 3.33"]}, "curves_in_HSE06": {"columns": "x | Q in u½Å | the cell's energy in eV above its own minimum, of Pt_Si(+1) | of Pt_Si(0). Brackets mark a point that the curve leaves out, as one charge's electrons are changing their state there or before it, and a dash one that wasn't obtained.", "points": ["-1.84 | -6.97 | 2.629 | –", "-1.38 | -5.22 | 1.419 | –", "-0.91 | -3.45 | 0.604 | (2.841)", "-0.43 | -1.63 | 0.134 | 1.846", "0.00 | 0.00 | 0.000 | 1.027", "0.25 | 0.95 | 0.047 | 0.621", "0.50 | 1.89 | 0.190 | 0.294", "0.75 | 2.84 | 0.431 | 0.078", "1.00 | 3.78 | 0.765 | 0.000", "1.34 | 5.07 | (1.269) | 0.157", "1.66 | 6.28 | – | 0.607", "2.00 | 7.55 | – | 1.360", "2.43 | 9.19 | – | 2.682"]}, "repeats": {"HSE06_in_72_sites_at_one_k_point": {"level_above_valence_band_eV": 1.56, "distance_u½Å": 3.45, "relaxation_energies_eV": [1.15, 1.35], "barriers_eV": {"electron": "over 2.5", "hole": 0.05}, "sum_of_that_cell's_own_two_relaxation_energies_at_those_structures_eV": {"HSE06 in our DFT code": 1.664, "HSE06 in VASP 6.6.1, at 600 eV": 1.66}}}, "host_crystal": {"primitive_cell_Å": ["4.9192 0.0000 0.0000", "-2.4596 4.2602 0.0000", "0.0000 0.0000 5.4160"], "supercell_matrix": [[-2, 1, 0], [-2, -3, 0], [2, 1, 2]], "nearest_image_Å": 13, "means_over_directions_in_r²SCAN": {"optical_permittivity": 2.4, "static_permittivity": 4.5, "mean_longitudinal_optical_phonon_meV": 124}, "masses_of_one_band_and_valley_in_HSE06": {"electron": {"density_of_states": 0.49, "harmonic_mean": 0.49}, "hole": {"density_of_states": 4.2, "harmonic_mean": 3.0}}}, "notes_on_the_results": {"notes_with_values_in_HSE06_unless_they_name_another_method": ["In the search for starts Pt_Si(+1) had another spin within 0.1 eV, so its spin is undecided.", "At the other charge's structure Pt_Si(+1) has a lower electronic state than the one whose values are given: by 0.09 eV in HSE06 (net spin 3 μB), 0.10 eV in HISS (net spin 3 μB) and 0.08 eV in r²SCAN (net spin 3 μB).", "When the lowest Pt_Si(0) was given a hole, it relaxed to a state 0.27 eV above the lowest Pt_Si(+1).", "A level that involves a strongly relaxed state can depend on the cell. "]}, "run_times": ["HSE06 relaxation and search for lower electronic states in our DFT code, 4 runs (144 atoms): 25 to 38 s each on one H200.", "HSE06 in our DFT code: both charges' relaxations, the points of both curves, and the searches for lower electronic states, 2 runs (72 to 144 atoms): 104 to 166 s each on one H200.", "HSE06 relaxation of the perfect supercell, and band edges in the primitive cell, in our DFT code, 2 runs (72 to 144 atoms): 14 to 15 s each on one H200.", "HSE06 electron–phonon couplings with the band edges in our DFT code (144 atoms): 135 s on one H200.", "DD-r²SCAN in our DFT code: both charges' relaxations, the points of both curves, and the searches for lower electronic states (144 atoms): 356 s on one H100.", "DD-r²SCAN relaxation of the perfect supercell, and band edges in the primitive cell, in our DFT code (144 atoms): 16 s on one H200.", "HISS in our DFT code: both charges' relaxations, the points of both curves, and the searches for lower electronic states (144 atoms): 220 s on one H200.", "HISS relaxation of the perfect supercell, and band edges in the primitive cell, in our DFT code (144 atoms): 24 s on one H200.", "r²SCAN in our DFT code: both charges' relaxations, the points of both curves, and the searches for lower electronic states (144 atoms): 537 s on 32 vCPUs (AMD EPYC).", "r²SCAN relaxation of the perfect supercell, and band edges in the primitive cell, in our DFT code (144 atoms): 10 s on 32 vCPUs (AMD EPYC)."]}